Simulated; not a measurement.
{"formula": "CaCrP2O7", "space_group": "P-1", "property": "surface energy and band edges", "of": {"face": "(0 0 1)", "termination": "CaO, with O at 0.12 Å beneath it as cut"}, "method": {"name": "r²SCAN+U (U = 1 eV on Cr) on a slab, with HSE06 for the band edges that are marked so", "program": "dft", "known_error": "Magnets with a gap are untested, and on ten faces of other crystals ionisation energies were on average 0.8 eV too low in r²SCAN and 0.4 eV off in HSE06, and up to 1.7 and 1.1 too low. No slab in those tests had a U."}, "notes": ["The slab was started in the crystal's magnetic order, and no other was tried at the face.", "The band edges are the crystal's own, and leave out the face's states in the gap.", "The moments are sizes, for each element's outermost atoms, however deep those lie. Each is within a sphere whose radius is about 0.4 of its atom's shortest bond, so a change in that bond at the face changes the value by that alone.", "In the slab's middle, the orbitals that have a U started from the crystal's own filling. Near its faces they went on from a thinner slab's, which had started from that too. The free atoms were slightly shaken. The outer ions' other fillings weren't searched, and one may lie lower.", "The slab is bare and stoichiometric. A learned potential (PET-OMat) chose its cut and starting positions, from which r²SCAN+U relaxed it, with its middle held. A reconstruction may have been missed.", "The remaining notes are on the crystal's structure and ground state.", "In our tests on oxides, the gap in r²SCAN with a U missed measured ones by 0.5 eV on average, and was about as often too wide as too narrow.", "r²SCAN+U can choose the wrong magnetic order, or give one to a crystal that really has none."], "caution": "Some of these results are doubtful; see the notes after them.", "values": {"surface_energy_J_per_m2": 0.4, "ionisation_energy_eV": 5.14, "electron_affinity_eV": 2.9, "ionisation_energy_hse06_eV": 6.0, "electron_affinity_hse06_eV": 1.88, "gap_at_face_eV": 1.94, "filled_surface_states_above_valence_top_eV": 0.3, "tensile_surface_stress_averaged_over_directions_N_per_m": 0.6, "outer_atoms_move_out_from_slab_middle_A": {"Ca": -0.74, "O": 0.02}, "moment_within_spheres_of_topmost_atoms_μB": {"Cr": 3.12}, "their_moment_within_spheres_in_the_crystal_μB": {"Cr": 3.15}}, "structure": {"cell": {"a": 6.398, "b": 6.45, "c": 7.052, "alpha": 67.43, "beta": 84.96, "gamma": 82.29}, "sites": [["Ca", "2i", 0.151, 0.226, 0.353], ["Cr", "2i", 0.333, 0.3988, 0.7388], ["P", "2i", 0.1611, 0.7359, 0.2377], ["P", "2i", 0.3638, 0.8656, 0.8227], ["O", "2i", 0.0136, 0.4004, 0.7714], ["O", "2i", 0.0908, 0.8848, 0.3562], ["O", "2i", 0.2211, 0.8999, 0.0118], ["O", "2i", 0.2524, 0.7138, 0.7544], ["O", "2i", 0.3516, 0.5625, 0.3227], ["O", "2i", 0.357, 0.109, 0.6641], ["O", "2i", 0.4169, 0.2329, 0.1031]], "relaxed_in": "r²SCAN+U (U = 1 eV on Cr)", "starting_structure": "a calculated one from the Materials Project", "slab": {"atoms": 66, "thickness_A": 19.5, "surface_cell": {"a": 6.4, "b": 6.45, "gamma": 82.3}}}, "ground_state": {"method": "r²SCAN+U", "program": "dft", "energy_above_hull_meV_per_atom": 26, "magnetic_order": "ferromagnetic", "kind_of_order_is_decided_in_this_method": false}, "notes_on_the_results": {"notes": ["In HSE06 the crystal and the slab may have their open shells in different states, so its band edges are less sure.", "The cut breaks 9.8 Ca–O (2.39 to 2.47 Å) bonds per nm², besides 4.9 Cr–O (2.71 Å) contacts, for the two new faces together.", "The remaining notes are on the crystal's structure and ground state.", "Another structure of this formula, a measured one (COD 1534853) in space group P-1 too but with its atoms arranged differently, lies 10 meV per atom below the crystal.", "The magnetic order is undecided, since the lowest states are too close to rank with confidence."]}, "run_times": {"this_property": ["The learned potential PET-OMat, first guess at the structure, which DFT may not use (22 atoms): 17 s on 4 vCPUs (AMD EPYC).", "The learned potential PET-OMat, screening and relaxations of candidate slabs, 4 runs: from 3.8 min (at most 96 atoms, 1 face) to 17 min (at most 96 atoms, 16 faces) on 16 vCPUs (AMD EPYC), summing to 31 min.", "r²SCAN+U relaxation in a fixed cell, 9 runs (spin-polarised): from 33 s (22 atoms, 48 k-points, 7 steps) to 3.8 min (110 atoms, 6 k-points, cell with vacuum, 7 steps) on 16 vCPUs (AMD EPYC), summing to 14 min.", "r²SCAN+U single point, 12 runs (spin-polarised): from 11 s (22 atoms, 48 k-points) to 2.7 min (110 atoms, 12 k-points, cell with vacuum) on 16 vCPUs (AMD EPYC), summing to 10 min.", "r²SCAN+U single point with band energies, 4 runs (spin-polarised): from 11 s (22 atoms, 36 k-points, bands at 1 k-point) to 6.1 min (110 atoms, 12 k-points, bands at 17 k-points, cell with vacuum) on 16 vCPUs (AMD EPYC), summing to 11 min.", "HSE06 single point with band energies (22 atoms, 36 k-points, bands at 3 k-points, spin-polarised): 50 s on 16 vCPUs (AMD EPYC).", "HSE06 single point, 3 runs (4 k-points, spin-polarised, cell with vacuum): from 13 min (44 atoms) to 57 min (66 atoms) on 16 vCPUs (AMD EPYC), summing to 89 min.", "Together these used 42 vCPU-hours.", "These runs were for 3 cuts of its faces together."]}}